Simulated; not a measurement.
{"formula": "MgAg3Sn2", "space_group": "Cmcm", "property": "relaxed structure and formation energy", "method": {"name": "r²SCAN", "program": "dft", "known_error": "On alloys and other crystals with few anions or none in our tests, it missed measured formation enthalpies by 0.05 eV per atom and volumes by 1.5% on average. Its competing phases and elements may have used any of our builds. Put on one zero, their energies agreed within 0.13 meV per atom in nine of ten, but about one magnetic run in fifty ended in another state."}, "notes": ["A learned potential took the relaxation's first steps, and DFT finished it. No distortion of lower symmetry was looked for, except any that an order of spins or orbitals brings, so the crystal may be unstable against one.", "The values with spin–orbit coupling rest on a further run, with no atom moved. All the others leave it out.", "The hull is built from a list of measured and predicted phases of these elements, in the same method. Most of those were relaxed by a learned potential and then loosely by DFT, which in a few left the potential's cell as it was.", "In our tests the cohesive energies of 22 transition metals missed by 0.4 eV per atom on average, and a compound carries its elements' errors in proportion.", "The states at the Fermi level are averaged over about 0.1 eV.", "A label such as Ag1 counts that element's sites, in the structure's order.", "The formation energy is relative to hcp Mg, fcc Ag and grey Sn.", "Our list of phases has no other structure of this formula, so none was compared.", "r²SCAN puts grey tin, the reference for Sn, about 0.1 eV per atom too far below white tin, the metal (against the real difference in Mehl et al., arXiv:2010.07168). So a metal's formation energy can be about 0.1 eV too high for each Sn atom, as our fit to measured intermetallics also finds, with a wide scatter. That changes its energy above the hull only where elemental Sn is a competing phase."], "values": {"formation_energy_eV_per_atom": 0.031, "energy_above_hull_meV_per_atom": 118, "cohesive_energy_eV_per_atom": 2.78, "band_gap_eV": 0.0, "states_at_fermi_level_per_eV_per_atom": 0.32, "unenhanced_sommerfeld_coefficient_mJ_per_K2_per_mol_of_atoms": 0.75, "density_g_per_cm3": 7.62, "volume_Å3_per_atom": 21.26, "magnetic_order": "none", "formation_energy_with_spin_orbit_eV_per_atom": 0.032, "band_gap_with_spin_orbit_eV": 0.0, "states_at_fermi_level_with_spin_orbit_per_eV_per_atom": 0.32, "dimensions_of_bonding": 3, "is_polar": false, "nearest_neighbours_Å": {"Ag–Ag": 2.82, "Mg–Ag": 2.84, "Ag–Sn": 2.9}, "neighbours": {"Mg": "6 Ag (2 at 2.84 and 4 at 2.88 Å) and 6 Sn (4 at 3.35 and 2 at 3.42 Å)", "Ag1": "4 Ag (2 at 2.82 and 2 at 3.54 Å), 2 Mg at 2.84 Å and 4 Sn at 2.90 Å", "Ag2": "4 Ag (2 at 2.82, 1 at 3.18 and 1 at 3.54 Å), 2 Mg at 2.88 Å and 4 Sn (2 at 2.90 and 2 at 2.98 Å)", "Sn": "6 Ag (4 at 2.90 and 2 at 2.98 Å), 3 Mg (2 at 3.35 and 1 at 3.42 Å) and 3 Sn (2 at 3.37 and 1 at 3.41 Å)"}, "lowest_mixture_of_other_formulas": [{"formula": "MgAg3", "space_group": "Cmcm", "share_of_atoms": 0.667, "formation_energy_eV_per_atom": -0.13, "structure_is_by_analogy": true}, {"formula": "Sn", "share_of_atoms": 0.333}], "energy_above_that_mixture_meV_per_atom": 118}, "structure": {"cell": {"a": 10.259, "b": 8.819, "c": 5.639}, "sites": [["Mg", "4c", 0, 0.2798, 0.25], ["Ag", "4a", 0, 0, 0], ["Ag", "8e", 0.3449, 0, 0], ["Sn", "8g", 0.1662, 0.7876, 0.25]], "relaxed_in": "r²SCAN", "before_relaxation": {"source": "a calculated one from the Alexandria database", "space_group": "Cmcm", "cell": {"a": 9.964, "b": 8.947, "c": 5.837}, "sites": [["Mg", "4c", 0, 0.2757, 0.25], ["Ag", "4a", 0, 0, 0], ["Ag", "8e", 0.3458, 0, 0], ["Sn", "8g", 0.1684, 0.7842, 0.25]]}}, "notes_on_the_results": {"notes": ["No lower state came from starting with parallel spins."]}, "run_times": {"relaxation_and_ground_state": ["The learned potential PET-MAD, first guess at the structure, which DFT may not use (12 atoms): 13 s on 4 vCPUs (AMD EPYC).", "r²SCAN single point, 4 runs (12 atoms): from 10 s (36 k-points, spin-polarised) to 18 s (128 k-points, light settings) on 4 vCPUs, summing to 57 s.", "r²SCAN single point (12 atoms, 360 k-points): 21 s on 16 vCPUs (Intel Xeon).", "r²SCAN relaxation, 2 runs (12 atoms, 5 steps): 24 s (180 k-points) and 25 s (360 k-points) on 16 vCPUs (Intel Xeon).", "r²SCAN single point with band energies (12 atoms, 180 k-points, bands at 171 k-points): 24 s on 16 vCPUs (Intel Xeon).", "r²SCAN single point with density of states (12 atoms, 105 k-points, 840-point k-mesh for the density of states): 15 s on 16 vCPUs (Intel Xeon).", "r²SCAN+SOC single point with density of states (12 atoms, 105 k-points, 840-point k-mesh for the density of states): 47 s on 16 vCPUs (Intel Xeon).", "Together these used 46 vCPU-minutes."]}}